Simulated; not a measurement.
{"formula": "MgMnPt4Al2", "space_group": "R-3m", "property": "magnetic ground state among collinear orders", "method": {"name": "r²SCAN", "program": "dft", "known_error": "On metals of V to Ni other than oxides and halides in our tests, it told rightly whether a magnet has a net moment or is an antiferromagnet in 82 of 96, made strong magnets' net moments 14% too large on average, and gave moments to 13 of 22 that have no magnetic order. Its competing phases and elements may have used any of our builds. Put on one zero, their energies agreed within 0.13 meV per atom in nine of ten, but about one magnetic run in fifty ended in another state."}, "notes": ["The moments are spins alone, and a site's is that within a sphere whose radius is about 0.4 of its atom's shortest bond.", "A label such as Pt1 counts that element's sites, in the structure's order.", "The values with spin–orbit coupling rest on a further run, with no atom moved and the spins started along c. All the others leave it out.", "Moments that are too large can reverse the polarisation's sign, as they do in iron.", "In our tests r²SCAN made most magnetic metals' net moments too large, a few by over half. A weak moment can be several times too large, and even a large one may not be real."], "caution": "Some of these results are doubtful; see the notes after them.", "values": {"magnetic_order": "ferromagnetic", "kind_of_order_is_decided_in_this_method": true, "net_moment_μB_per_formula_unit": 4.48, "magnetisation_T": 0.44, "site_moments_μB": {"Mn": 4.01, "Pt1": 0.15, "Pt2": 0.05}, "spin_polarisation_at_fermi_level_percent": -13, "with_spin_orbit": {"sizes_of_spin_moments_μB": {"Mn": 3.96}, "net_spin_moment_μB_per_formula_unit": 4.2}, "without_it_on_the_same_k_points": {"sizes_of_spin_moments_μB": {"Mn": 3.98}, "net_spin_moment_μB_per_formula_unit": 4.19}, "list_of_orders": [{"order": "parallel spins", "energy_meV_per_magnetic_atom": 0}, {"order": "spins opposed in none of the Mn–Mn pairs at 4.37 Å and half at 7.57 Å", "energy_meV_per_magnetic_atom": 23}, {"order": "spins opposed in none of the Mn–Mn pairs at 4.37 Å and all at 7.57 Å", "energy_meV_per_magnetic_atom": 27}, {"order": "spins opposed in 2/3 of the Mn–Mn pairs at 4.37 Å and 2/3 at 7.57 Å", "energy_meV_per_magnetic_atom": 29}]}, "structure": {"cell": {"a": 4.367, "c": 21.423}, "sites": [["Mg", "3a", 0, 0, 0], ["Mn", "3b", 0, 0, 0.5], ["Pt", "6c", 0, 0, 0.1258], ["Pt", "6c", 0, 0, 0.376], ["Al", "6c", 0, 0, 0.25]], "relaxed_in": "r²SCAN", "starting_structure": "a calculated one from the Alexandria database"}, "ground_state": {"method": "r²SCAN", "program": "dft", "energy_above_hull_meV_per_atom": 66}, "notes_on_the_results": {"notes": ["By their coarse meshes of k-points, the list's energies can be several meV off.", "The polarisation is averaged over about 0.1 eV, and is negative since it favours the minority spin.", "In a separate calculation of its elastic constants at 0 K, a strain lowered the structure's energy, so it came out mechanically unstable. These values are for it undistorted.", "This is the lowest state found from five collinear starts. The list's distances and energies, per Mn, are from rougher runs with fewer k-points, on the structure relaxed from parallel spins. With the two compared states relaxed and with the full k-points, the best other state (spins opposed in none of the pairs at 4.37 Å and all at 7.57 Å) lies 10.9 meV per Mn higher. The list leaves out further states, from +42 up."]}}